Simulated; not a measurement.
{"formula": "Mg6VO8", "space_group": "Fm-3m", "property": "Bader charges", "method": {"name": "r²SCAN+U (U = 1 eV on V), with Bader's analysis of the density", "program": "our DFT code", "known_error": "In our tests on over 100 crystals, our DFT code's and VASP's mean charges of an element differed by 0.01 e in the median, and by about 0.3 e at most, in perchlorates, where our DFT code's match a calculation with all the electrons."}, "notes": ["Sites are numbered by element in the order of the structure's list, and are given only where an element's atoms differ by 0.05 e or more.", "A Bader charge is not an oxidation state: in a salt it's usually smaller, and in an alloy it also counts how the atoms share the space.", "Our own script averages the atoms' charges, and gives any maximum of the density on a bond between two like atoms of a non-metal or metalloid to those atoms.", "The remaining notes are on the crystal's structure and ground state.", "r²SCAN+U can choose the wrong magnetic order, or give one to a crystal that really has none.", "A U can give moments to a compound with one d electron that really has none, as it does the metal SrVO₃, and VO₂, whose ions really pair."], "caution": "The crystal's structure or ground state is in some doubt; see the notes after the results.", "structure": {"cell": {"a": 8.399}, "sites": [["Mg", "24d", 0, 0.25, 0.25], ["V", "4a", 0, 0, 0], ["O", "8c", 0.25, 0.25, 0.25], ["O", "24e", 0.2305, 0, 0]], "relaxed_in": "r²SCAN+U (U = 1 eV on V)", "starting_structure": "a calculated one from the Alexandria database"}, "values": {"mean_charges_e": {"Mg": 1.75, "V": 2.17, "O": -1.58}, "charges_of_unlike_sites_e": {"O1": -1.74, "O2": -1.53}, "mean_basin_volumes_Å3": {"Mg": 4.5, "V": 6.5, "O": 14.3}}, "ground_state": {"method": "r²SCAN+U", "program": "our DFT code", "energy_above_hull_meV_per_atom": 25, "magnetic_order": "ferromagnetic", "kind_of_order_is_decided_in_this_method": false}, "notes_on_the_results": {"notes": ["The remaining notes are on the crystal's structure and ground state.", "The magnetic order is undecided, since the lowest states are too close to rank with confidence.", "The gap depends on the order: in r²SCAN+U and on the same k-points, another state, with opposed spins and no net moment, has a gap that is 0.22 eV wider."]}, "run_times": {"this_property": ["Our DFT code, r²SCAN+U single point with Bader charges (15 atoms, 320 k-points, spin-polarised): 18 s on 16 vCPUs (AMD EPYC)."]}}